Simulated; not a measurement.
{"formula": "C13H14BrNO", "space_group": "P2_1", "property": "spin–orbit splittings at the band edges", "method": {"name": "r²SCAN with spin–orbit coupling", "program": "dft", "known_error": "In our tests on 11 semiconductors with no atom heavier than tellurium, r²SCAN's split-off energies were typically 5% under the measured ones (in Carrier and Wei, arXiv:cond-mat/0403409), while its gaps are usually too narrow, and its spin splittings have had only one test against measurement (Sakano et al., arXiv:1205.3005)."}, "notes": ["The bands, and so the gap, were made self-consistent with spin–orbit coupling, with no atom moved.", "Coordinates of k are in the reciprocal axes of the conventional cell.", "The remaining notes are on the crystal's structure and ground state.", "In a crystal of molecules, the gap in r²SCAN+rVV10 was typically 35 to 45% narrower than by G₀W₀ in our tests."], "values": {"r²SCAN_gap_without_the_coupling_eV": 3.55, "r²SCAN_gap_with_the_coupling_eV": 3.55, "valence_top_at": "zone-boundary point k = (0.5, 0, −0.5)", "conduction_bottom_at": "zone-boundary point k = (0, 0, 0.5)", "valence_spin_splitting_meV": 0, "valence_spin_splitting_coefficient_α_eV_Å": "under 0.05", "conduction_spin_splitting_meV": 0, "conduction_spin_splitting_coefficient_α_eV_Å": "under 0.05"}, "structure": {"cell": {"a": 8.164, "b": 6.92, "c": 10.539, "beta": 102.47}, "sites": [["C", "2a", 0.0285, -0.0007, 0.1876], ["C", "2a", 0.0693, 0.4821, 0.0413], ["C", "2a", 0.0939, 0.9924, 0.942], ["C", "2a", 0.1077, 0.4863, 0.9182], ["C", "2a", 0.1102, 0.5, 0.6157], ["C", "2a", 0.1922, 0.0262, 0.393], ["C", "2a", 0.1932, 0.0102, 0.1697], ["C", "2a", 0.2288, 0.0076, 0.0474], ["C", "2a", 0.2887, 0.4807, 0.9101], ["C", "2a", 0.3123, 0.0308, 0.2988], ["C", "2a", 0.4051, 0.2255, 0.3127], ["C", "2a", 0.4368, 0.869, 0.3355], ["C", "2a", 0.4528, 0.7137, 0.2653], ["H", "2a", 0.0617, 0.5298, 0.513], ["H", "2a", 0.171, 0.47, 0.1257], ["H", "2a", 0.1682, 0.3572, 0.6259], ["H", "2a", 0.2024, 0.6099, 0.6559], ["H", "2a", 0.3133, 0.3783, 0.838], ["H", "2a", 0.3179, 0.3459, 0.3101], ["H", "2a", 0.3656, 0.4393, 1.0043], ["H", "2a", 0.3565, 0.0175, 0.0342], ["H", "2a", 0.331, 0.6232, 0.8851], ["H", "2a", 0.3737, 0.6916, 0.1697], ["H", "2a", 0.4972, 0.2312, 0.4045], ["H", "2a", 0.4712, 0.2436, 0.2338], ["H", "2a", 0.452, 0.1071, 0.6972], ["H", "2a", 0.5197, 0.8883, 0.4303], ["O", "2a", 0.2331, 0.0377, 0.5113], ["N", "2a", 0.0316, 0.0076, 0.3217], ["Br", "2a", 0.1326, 0.9899, 0.7704]], "relaxed_in": "r²SCAN+rVV10", "starting_structure": "a measured one from the Crystallography Open Database"}, "ground_state": {"method": "r²SCAN+rVV10", "program": "dft", "energy_above_hull_meV_per_atom": 210, "magnetic_order": "none"}, "notes_on_the_results": {"notes": ["Without the coupling, neither edge is a threefold level that lies clear of the other bands, so no split-off energy is given.", "Spins at the valence edge: the band's two branches lie within 1 meV of each other. Near the zone-boundary point k = (0.5, 0, −0.5) they have no splitting that is linear in k, or one with a coefficient under 0.05 eV Å. The fit gives about 0.005, which is too small to be resolved here.", "Spins at the conduction edge: the band's two branches lie within 1 meV of each other. Near the zone-boundary point k = (0, 0, 0.5) they have no splitting that is linear in k, or one with a coefficient under 0.05 eV Å. The fit gives about 0.006, which is too small to be resolved here.", "The remaining notes are on the crystal's structure and ground state.", "Its volume ends 8% smaller than in the measured structure from which it began. The calculation leaves out thermal and zero-point expansion."]}, "run_times": {"this_property": ["r²SCAN single point, 2 runs (60 atoms): 10 s (18 k-points) and 22 s (72 k-points) on 16 vCPUs (AMD EPYC).", "r²SCAN single point with band energies, 2 runs (60 atoms, 18 k-points): 21 s (bands at 34 k-points) and 37 s (bands at 70 k-points) on 16 vCPUs (AMD EPYC).", "r²SCAN+SOC single point with band energies (60 atoms, 18 k-points, with a search for the band edges over many further k-points): 1.9 min on 16 vCPUs (AMD EPYC).", "Together these used 55 vCPU-minutes."]}}